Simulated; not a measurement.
{"subject": "Diffusion of Cl along the coincidence interface of Cu(111) with O-terminated α-Al2O3(0001)", "series": ["Solutes and the host's own atoms diffusing along the coincidence interface of Cu(111) with O-terminated α-Al2O3(0001), in which the moving element changes", "Diffusion of Cl along interfaces of Cu (fcc), in which the liner or cap changes"], "method": "Plane-wave PAW r²SCAN, at a cutoff of 540 eV, with no spin–orbit coupling, zero-point energy, tunnelling or entropy. The periodic cell has 182 sites and one defect, 9.1 Å from its images. Its size is fixed, as are the atoms at its second interface, 13.9 Å away through the Cu and 10.3 Å on the other side. The perfect crystal's cell has 108 sites, and meshes that are about as dense. A learned potential proposed the defect's forms and the hops between them, some of several atoms at once, from 4.5 Å into the Cu, where heights are negative, to 1.0 Å beyond the interface. The guest wasn't tried on the sites of the Al2O3 or inside that, where it may lie lower. An optimiser of ours then relaxed on r²SCAN's forces the forms that might be lowest, and the forms and saddles of the lowest routes, aiming at 0.03 eV/Å, on 6 k-points and with a Gaussian smearing of 0.25 eV. Those runs had no spin. It passed by those of the host's hops that the potential, corrected by the case's DFT results, put about 0.3 eV or more under their route's top. Hops in which atoms pass from site to site in a ring round the cell were left out. Each relaxed hop was traced from end to end, in steps that move no atom by more than about 1 Å, so a short one may have no points but its ends and its top. No frequencies were calculated. Each energy is a single point on 36 k-points, with a search for lower electronic states, extrapolated from a smearing of 0.15 eV. There the program solves a few k-points and interpolates to the rest, and the search's trials take a coarser mesh. The other methods are such single points on r²SCAN's deciding structures, on 36 k-points, scaled to their own volume of Cu: PBEsol (510 eV, lengths × 0.9964) and RPBE (510 eV, lengths × 1.0269). Lengths, charges and moments are r²SCAN's. A route is a chain of hops that carries Cl on without end, at least partly along the named direction, and its migration barrier is its highest point over that defect's lowest form. A guest and its vacancy or extra atom travel together, within about half the cell's width, so routes on which they part are left out. Each activation energy counts from the lowest state in its own cell, so where the interface binds the mover it can have a higher one than the crystal and still carry more. An activation energy adds the cost of forming that defect from the lowest state of Cl in the same cell, with the host's atoms taken from or given to the perfect crystal.", "known_errors": "In random cases without a gap, a second search, twice as hard and on another potential, changed the easiest direction's value by 0.03 eV on average (2% of the mean value), and by over 0.1 eV in 4 of 32, and the other direction's by 0.02 eV on average (1% of the mean value), and by over 0.1 eV in 3 of 32. In tests, mostly of metals' grain boundaries, a new search in a cell of about twice the area changed the easiest direction's value by 0.15 eV on average (8% of the mean value), and by over 0.1 eV in 7 of 12, and the other direction's by 0.13 eV on average (6% of the mean value), and by over 0.1 eV in 3 of 11. One ordered boundary or interface at 0 K isn't a real one, which is more disordered and has many routes.", "lab_check": "This sort missed its lab check, of activation energies along wires' interfaces. Differences between liners or caps were off by 0.39 eV, or 128% of their measured size. Real liners and caps are often amorphous, and ours are crystals.", "clean_interface": {"method": "r²SCAN", "surface_cells_of_wire_and_partner": [13, 4], "angle_between_their_shortest_lattice_vectors_deg": 13.9, "wire_strain_percent": 0, "partner_principal_strains_percent": [-4.2, -4.2], "wire_thickness_A": 13.9, "partner_thickness_A": 10.4, "wire_atoms_in_a_full_layer": 13, "wire_atoms_added_at_the_interface": -1, "wires_outer_layers": [{"atoms": 12, "spacing_from_the_partners_first_layer_A": 1.38}], "pairs_across_the_interface": {"Cu-Al": {"shortest_A": 2.83, "within_3.04_A": {"pairs_per_nm2": 25.0, "mean_A": 2.91}}, "Cu-O": {"shortest_A": 1.97, "within_2.38_A": {"pairs_per_nm2": 50.0, "mean_A": 2.06}}}, "work_of_parting_one_layer_within_the_wire_J_m2": 3.16, "found_by": "learned potentials' searches over translations and the number of the wire's atoms, with the lowest forms relaxed in r²SCAN. The orientation and termination were chosen, and the interface was kept sharp."}, "doubts": ["Some of these results are doubtful; see the notes after them."], "in_the_perfect_crystal": [{"defect": "Cl on a site", "searched": {"PET-MAD": {"starts": 5, "forms": 1}, "r²SCAN": {"forms": 1}}, "forms": [{"form": "A", "Cl": {"neighbours_A": {"Cu": [2.6, 2.6, 2.61, 2.61, 2.61, 2.61, 2.61, 2.62, 2.62, 2.62, 2.62, 2.62]}, "next_atom_beyond_those_A": 3.58, "Voronoi_volume_A3": 12.6, "from_the_nearest_Cu_site_A": 0.01, "Bader_charge_e": -0.61}, "over_the_lowest_form_eV": {"r²SCAN": 0.0}}], "lowest_form_over_the_lowest_state_of_Cl_here_eV": {"r²SCAN": 0.0, "PBEsol": 0.0, "RPBE": 0.0}}, {"defect": "Cl in place of Cu, with one Cu vacancy", "searched": {"PET-MAD": {"starts": 20, "forms": 5, "paths": 17}, "r²SCAN": {"forms": 2, "paths": 1, "further_tops_looked_at": 3}}, "forms": [{"form": "A", "Cl": {"neighbours_A": {"Cu": [2.33, 2.33, 2.33, 2.33]}, "next_atom_beyond_those_A": 2.82, "Voronoi_volume_A3": 15.1, "from_the_nearest_Cu_site_A": 1.17, "Bader_charge_e": -0.59}, "emptiest_Cu_site_before_it_was_emptied": {"neighbours_A": {"Cu": [2.53, 2.53, 2.53, 2.53, 2.53, 2.53, 2.53, 2.53, 2.53, 2.53, 2.53, 2.53]}, "next_atom_beyond_those_A": 3.58, "Voronoi_volume_A3": 11.4}, "nearest_atom_to_that_site_now_A": 1.36, "Cl_to_that_A": 1.36, "over_the_lowest_form_eV": {"r²SCAN": 0.0}}, {"form": "B", "Cl": {"neighbours_A": {"Cu": [2.58, 2.58, 2.59, 2.59, 2.6, 2.6, 2.61, 2.62, 2.63, 2.63, 2.67, 2.68]}, "next_atom_beyond_those_A": 3.56, "Voronoi_volume_A3": 12.6, "from_the_nearest_Cu_site_A": 0.04, "Bader_charge_e": -0.61}, "emptiest_Cu_site_before_it_was_emptied": {"neighbours_A": {"Cu": [2.53, 2.53, 2.53, 2.53, 2.53, 2.53, 2.53, 2.53, 2.53, 2.53, 2.53, 2.53]}, "next_atom_beyond_those_A": 3.58, "Voronoi_volume_A3": 11.4}, "nearest_atom_to_that_site_now_A": 2.43, "Cl_to_that_A": 4.42, "over_the_lowest_form_eV": {"r²SCAN": 0.86}}], "lowest_form_over_the_lowest_state_of_Cl_here_eV": {"r²SCAN": 0.28, "PBEsol": 0.48, "RPBE": 0.24}, "main_hops": [{"hop": 1, "between_forms": ["A", "B"], "atoms_that_move_A": [["Cu", 2.44], ["Cl", 1.21]], "Cl_at_the_top": {"neighbours_A": {"Cu": [2.37, 2.4, 2.42, 2.52, 2.59, 2.71, 2.75, 2.82, 2.86, 2.86, 2.94]}, "next_atom_beyond_those_A": 3.04, "Voronoi_volume_A3": 13.3, "Bader_charge_e": -0.6}, "top_over_its_two_ends_eV": {"r²SCAN": [1.16, 0.3]}, "top_over_the_lowest_form_eV": {"r²SCAN": 1.16}}], "lowest_route_in_any_direction": {"hops_in_a_repeat": 7, "repeat_A": 2.53, "highest_hop": 1, "migration_barrier_eV": {"r²SCAN": 1.16, "PBEsol": 1.12, "RPBE": 1.01}}}, {"defect": "Cl as an interstitial, or on a site beside an interstitial Cu atom", "not_calculated": "The learned potential put this defect's forms, and any routes that it found, over 1 eV above another's."}], "at_the_interface": [{"defect": "Cl on a site", "searched": {"PET-MAD": {"starts": 25, "forms": 9}, "r²SCAN": {"forms": 2}}, "forms": [{"form": "A", "Cl": {"height_A": -2.6, "neighbours_A": {"Cu": [2.18, 2.39, 2.4, 2.59, 2.66, 2.71, 2.72]}, "next_atom_beyond_those_A": 2.86, "Voronoi_volume_A3": 13.2, "from_the_nearest_Cu_site_A": 0.53, "Bader_charge_e": -0.6, "moment_muB": 0.01}, "over_the_lowest_form_eV": {"r²SCAN": 0.0}}]}, {"defect": "Cl in place of Cu, with one Cu vacancy", "searched": {"PET-MAD": {"starts": 222, "forms": 135, "paths": 453}, "r²SCAN": {"forms": 43, "paths": 36, "further_tops_looked_at": 25}}, "forms": [{"form": "A", "Cl": {"height_A": -2.36, "neighbours_A": {"Cu": [2.26, 2.29, 2.34, 2.42, 2.66]}, "next_atom_beyond_those_A": 2.89, "Voronoi_volume_A3": 14.9, "from_the_nearest_Cu_site_A": 1.2, "Bader_charge_e": -0.59, "moment_muB": 0.03}, "emptiest_Cu_site_before_it_was_emptied": {"height_A": -2.88, "neighbours_A": {"Cu": [2.34, 2.45, 2.46, 2.48, 2.49, 2.53, 2.53, 2.55, 2.55, 2.62]}, "next_atom_beyond_those_A": 2.96, "Voronoi_volume_A3": 11.8}, "nearest_atom_to_that_site_now_A": 1.54, "Cl_to_that_A": 1.54, "over_the_lowest_form_eV": {"r²SCAN": 0.0}}, {"form": "B", "Cl": {"height_A": -2.32, "neighbours_A": {"Cu": [2.23, 2.36, 2.41, 2.44, 2.5, 2.66]}, "next_atom_beyond_those_A": 3.19, "Voronoi_volume_A3": 14.8, "from_the_nearest_Cu_site_A": 1.14, "Bader_charge_e": -0.58, "moment_muB": 0.02}, "emptiest_Cu_site_before_it_was_emptied": {"height_A": -2.8, "neighbours_A": {"Cu": [2.36, 2.44, 2.46, 2.47, 2.49, 2.55, 2.55, 2.58, 2.61, 2.64, 2.64, 2.81]}, "next_atom_beyond_those_A": 3.45, "Voronoi_volume_A3": 11.6}, "nearest_atom_to_that_site_now_A": 1.7, "Cl_to_that_A": 1.7, "over_the_lowest_form_eV": {"r²SCAN": 0.57}}, {"form": "C", "Cl": {"height_A": -2.51, "neighbours_A": {"Cu": [2.17, 2.32, 2.41, 2.55, 2.72, 2.8]}, "next_atom_beyond_those_A": 2.81, "Voronoi_volume_A3": 13.7, "from_the_nearest_Cu_site_A": 0.87, "Bader_charge_e": -0.6, "moment_muB": 0.0}, "emptiest_Cu_site_before_it_was_emptied": {"height_A": -0.7, "neighbours_A": {"O": [2.03, 2.06, 2.11]}, "next_atom_beyond_those_A": 2.41, "Voronoi_volume_A3": 10.2}, "nearest_atom_to_that_site_now_A": 1.87, "Cl_to_that_A": 4.61, "host_atoms_well_off_their_sites": 2, "over_the_lowest_form_eV": {"r²SCAN": 1.12}}, {"form": "D", "Cl": {"height_A": -2.24, "neighbours_A": {"Cu": [2.16, 2.37, 2.38, 2.43, 2.59, 2.77]}, "next_atom_beyond_those_A": 2.86, "Voronoi_volume_A3": 13.4, "from_the_nearest_Cu_site_A": 0.61, "Bader_charge_e": -0.58, "moment_muB": 0.01}, "emptiest_Cu_site_before_it_was_emptied": {"height_A": -0.7, "neighbours_A": {"O": [2.03, 2.06, 2.11]}, "next_atom_beyond_those_A": 2.41, "Voronoi_volume_A3": 10.2}, "nearest_atom_to_that_site_now_A": 1.46, "Cl_to_that_A": 3.84, "host_atoms_well_off_their_sites": 2, "over_the_lowest_form_eV": {"r²SCAN": 1.17}}], "lowest_form_over_the_lowest_state_of_Cl_here_eV": {"r²SCAN": 0.0, "PBEsol": 0.0, "RPBE": 0.0}, "main_hops": [{"hop": 1, "between_forms": ["C", "B"], "atoms_that_move_A": [["Cu", 2.32], ["Cu", 2.27], ["Cl", 1.65]], "Cl_at_the_top": {"height_A": -2.6, "neighbours_A": {"Cu": [2.19, 2.39, 2.44, 2.61, 2.66, 2.72, 2.77, 2.81, 2.81, 2.93]}, "next_atom_beyond_those_A": 3.37, "Voronoi_volume_A3": 13.5, "Bader_charge_e": -0.61, "moment_muB": -0.0}, "top_over_its_two_ends_eV": {"r²SCAN": [0.04, 0.58]}, "top_over_the_lowest_form_eV": {"r²SCAN": 1.15}}, {"hop": 2, "between_forms": ["one that isn't listed", "one that isn't listed"], "atoms_that_move_A": [["Cu", 2.53]], "Cu_at_the_top": {"height_A": -0.93, "neighbours_A": {"O": [1.81]}, "next_atom_beyond_those_A": 2.36, "Voronoi_volume_A3": 11.9, "Bader_charge_e": 0.39, "moment_muB": 0.03}, "top_over_the_lowest_form_eV": {"r²SCAN": 1.17}}, {"hop": 3, "between_forms": ["D", "one that isn't listed"], "atoms_that_move_A": [["Cu", 1.98], ["Cu", 1.3], ["Cu", 1.11]], "Cu_at_the_top": {"height_A": -0.66, "neighbours_A": {"O": [1.84, 1.98], "Cl": [2.16]}, "next_atom_beyond_those_A": 2.4, "Voronoi_volume_A3": 10.8, "Bader_charge_e": 0.79, "moment_muB": 0.15}, "top_over_the_lowest_form_eV": {"r²SCAN": 1.22}}, {"hop": 4, "between_forms": ["one that isn't listed", "one that isn't listed"], "atoms_that_move_A": [["Cu", 2.89]], "Cu_at_the_top": {"height_A": -0.9, "neighbours_A": {"O": [1.84], "Cl": [2.15]}, "next_atom_beyond_those_A": 2.4, "Voronoi_volume_A3": 12.0, "Bader_charge_e": 0.65, "moment_muB": -0.0}, "top_over_the_lowest_form_eV": {"r²SCAN": 1.25}}, {"hop": 5, "between_forms": ["D", "C"], "atoms_that_move_A": [["Cu", 1.3], ["Cu", 1.14], ["Cl", 0.83]], "Cl_at_the_top": {"height_A": -2.68, "neighbours_A": {"Cu": [2.19, 2.39, 2.46, 2.58, 2.61, 2.64, 2.73, 2.81, 2.84, 2.87]}, "next_atom_beyond_those_A": 3.18, "Voronoi_volume_A3": 13.2, "Bader_charge_e": -0.61, "moment_muB": -0.01}, "top_over_its_two_ends_eV": {"r²SCAN": [0.1, 0.15]}, "top_over_the_lowest_form_eV": {"r²SCAN": 1.27}}], "lowest_route_along_[-101]": {"hops_in_a_repeat": 24, "repeat_A": {"[-101]": 2.53, "[1-21]": 8.76}, "highest_hop": 5, "migration_barrier_eV": {"r²SCAN": 1.27, "PBEsol": 1.12, "RPBE": 0.89}}, "lowest_route_along_[1-21]": {"hops_in_a_repeat": 24, "repeat_A": {"[-101]": 2.53, "[1-21]": 8.76}, "highest_hop": 5, "migration_barrier_eV": {"r²SCAN": 1.27, "PBEsol": 1.12, "RPBE": 0.89}}}, {"defect": "Cl as an interstitial, or on a site beside an interstitial Cu atom", "searched": {"PET-MAD": {"starts": 217, "forms": 78, "paths": 500}, "r²SCAN": {"forms": 8, "paths": 5, "further_tops_looked_at": 37}}, "forms": [{"form": "A", "Cl": {"height_A": -1.61, "neighbours_A": {"Cu": [2.17, 2.22, 2.31, 2.35, 2.37, 2.38]}, "next_atom_beyond_those_A": 2.81, "Voronoi_volume_A3": 12.3, "from_the_nearest_Cu_site_A": 1.23, "Bader_charge_e": -0.59, "moment_muB": -0.0}, "Cu_atom_farthest_off_a_site": {"height_A": 0.74, "neighbours_A": {"O": [1.73, 1.75, 1.91, 2.12]}, "next_atom_beyond_those_A": 2.35, "Voronoi_volume_A3": 8.1, "from_the_nearest_Cu_site_A": 1.64}, "Cl_to_that_A": 2.35, "host_atoms_well_off_their_sites": 1, "over_the_lowest_form_eV": {"r²SCAN": 0.0}}, {"form": "B", "Cl": {"height_A": -1.75, "neighbours_A": {"Cu": [2.19, 2.19, 2.19, 2.19, 2.19, 2.2]}, "next_atom_beyond_those_A": 2.86, "Voronoi_volume_A3": 10.6, "from_the_nearest_Cu_site_A": 1.84, "Bader_charge_e": -0.61, "moment_muB": 0.04}, "over_the_lowest_form_eV": {"r²SCAN": 0.16}}, {"form": "C", "Cl": {"height_A": -1.46, "neighbours_A": {"Cu": [2.18, 2.2, 2.22, 2.38, 2.61, 2.7, 2.71], "O": [2.66]}, "next_atom_beyond_those_A": 2.75, "Voronoi_volume_A3": 11.8, "from_the_nearest_Cu_site_A": 0.79, "Bader_charge_e": -0.55, "moment_muB": 0.02}, "Cu_atom_farthest_off_a_site": {"height_A": 0.01, "neighbours_A": {"O": [1.82, 1.85, 1.87], "Cl": [2.22], "Cu": [2.33, 2.36]}, "next_atom_beyond_those_A": 2.92, "Voronoi_volume_A3": 9.0, "from_the_nearest_Cu_site_A": 1.62}, "Cl_to_that_A": 2.22, "host_atoms_well_off_their_sites": 2, "over_the_lowest_form_eV": {"r²SCAN": 0.41}}, {"form": "D", "Cl": {"height_A": -1.76, "neighbours_A": {"Cu": [2.15, 2.16, 2.16, 2.2, 2.24, 2.25]}, "next_atom_beyond_those_A": 2.8, "Voronoi_volume_A3": 10.6, "from_the_nearest_Cu_site_A": 1.58, "Bader_charge_e": -0.6, "moment_muB": 0.03}, "over_the_lowest_form_eV": {"r²SCAN": 0.52}}], "main_hops": [{"hop": 1, "between_forms": ["C", "D"], "atoms_that_move_A": [["Cl", 2.95], ["Cu", 1.74], ["Cu", 0.92], ["Cu", 0.83]], "Cl_at_the_top": {"height_A": -2.1, "neighbours_A": {"Cu": [2.17, 2.18, 2.19, 2.24, 2.39, 2.49, 2.57]}, "next_atom_beyond_those_A": 2.82, "Voronoi_volume_A3": 11.1, "Bader_charge_e": -0.63, "moment_muB": 0.01}, "top": "A saddle that converged only to 0.10 eV/Å.", "top_over_its_two_ends_eV": {"r²SCAN": [0.79, 0.68]}, "top_over_the_lowest_form_eV": {"r²SCAN": 1.2}}], "lowest_route_along_[-101]": {"hops_in_a_repeat": 8, "repeat_A": {"[-101]": 6.32, "[1-21]": 6.57}, "highest_hop": 1, "migration_barrier_eV": {"r²SCAN": 1.2, "PBEsol": 1.05, "RPBE": 1.16}}, "lowest_route_along_[1-21]": {"hops_in_a_repeat": 8, "repeat_A": {"[-101]": 6.32, "[1-21]": 6.57}, "highest_hop": 1, "migration_barrier_eV": {"r²SCAN": 1.2, "PBEsol": 1.05, "RPBE": 1.16}}}], "result": {"in the perfect crystal": {"carried_in_r²SCAN_by": "Cl in place of Cu, with one Cu vacancy", "activation_energy_eV": {"r²SCAN": 1.44, "PBEsol": 1.6, "RPBE": 1.25}}, "along [-101]": {"carried_in_r²SCAN_by": "Cl in place of Cu, with one Cu vacancy", "activation_energy_eV": {"r²SCAN": 1.27, "PBEsol": 1.12, "RPBE": 0.89}}, "along [1-21]": {"carried_in_r²SCAN_by": "Cl in place of Cu, with one Cu vacancy", "activation_energy_eV": {"r²SCAN": 1.27, "PBEsol": 1.12, "RPBE": 0.89}}, "segregation_energy_eV_negative_if_bound": {"r²SCAN": -0.89, "PBEsol": -0.63, "RPBE": -0.72}, "easiest_top_over_the_lowest_state_in_the_perfect_crystal_eV": {"r²SCAN": 0.38, "PBEsol": 0.49, "RPBE": 0.17}, "easiest_direction_less_the_perfect_crystal_eV": {"r²SCAN": -0.17, "PBEsol": -0.48, "RPBE": -0.36}, "agreement": "The methods agree on the sign. In r²SCAN, PBEsol and RPBE the activation energy is lower along the interface. They span 0.31 eV, or 65% of the largest.", "with_the_segregation_energy_counted": {"about": "That difference plus the segregation energy is the change in the activation energy of the flux of Cl, while it's dilute and in equilibrium with the perfect crystal. A strongly bound one soon fills its sites, and then gains less.", "easiest_direction_less_the_perfect_crystal_eV": {"r²SCAN": -1.06, "PBEsol": -1.11, "RPBE": -1.08}, "agreement": "The methods agree on the sign. In r²SCAN, PBEsol and RPBE that flux has a lower activation energy along the interface. They span 0.05 eV, or 5% of the largest."}, "log10_rates": {"about": "The common logarithm of (kT/h) exp(−E/kT), per second, with that activation energy as E. The prefactor is assumed, and entropies and correlation are left out, so it may be off by a few powers of ten.", "at_100_C": {"easiest direction": {"r²SCAN": -4.3, "PBEsol": -2.2, "RPBE": 0.9, "spread": 5.2}, "perfect crystal": {"r²SCAN": -6.6, "PBEsol": -8.7, "RPBE": -4.0, "spread": 4.7}}, "at_400_C": {"easiest direction": {"r²SCAN": 3.6, "PBEsol": 4.8, "RPBE": 6.5, "spread": 2.9}, "perfect crystal": {"r²SCAN": 2.4, "PBEsol": 1.2, "RPBE": 3.8, "spread": 2.6}}}}, "structures": {"of": "Cl in place of Cu, with one Cu vacancy, at the interface, relaxed in r²SCAN", "cell_A": [[8.8491, 2.1896, 0.0], [-6.3208, 6.5688, 0.0], [-5.0566, 1.4597, 24.2337]], "interface_at_z_A": 12.12, "symbols": "Al Al Al Al Al Al Al Al O O O O O O O O O O O O Cu Cu Cu Cu Cu Cu Cu Cu Cu Cu Cu Cu Cu O O O O O O O O O O O O Al Al Al Al Al Al Al Al O O O O O O O O O O O O Al Al Al Al Al Al Al Al O O O O O O O O O O O O Al Al Al Al Al Al Al Al O O O O O O O O O O O O Cu Cu Cu Cu Cu Cu Cu Cu Cu Cu Cu Cu Cu Cu Cu Cu Cu Cu Cu Cu Cu Cu Cu Cu Cu Cu Cu Cu Cu Cu Cu Cu Cu Cu Cu Cu Cu Cu Cu Cu Cu Cu Cu Cu Cu Cu Cu Cu Cu Cu Cu Cu Cu Cu Cu Cu Cu Cu Cu Cu Cu Cu Cu Cu Cu Cu Cu Cu Cu Cu Cu Cu Cu Cu Cu Cl", "lowest_form_A": [[-1.27, 5.08, 20.46], [-4.42, 8.39, 20.48], [-5.67, 4.02, 20.46], [-8.87, 7.31, 20.46], [-0.6, 2.54, 20.69], [-3.8, 5.86, 20.69], [3.78, 3.62, 20.69], [0.63, 6.93, 20.71], [-2.06, 2.12, 21.67], [-5.86, 8.05, 21.61], [-0.28, 4.02, 21.67], [-5.24, 5.41, 21.67], [-2.7, 4.81, 21.67], [-3.42, 7.31, 21.61], [2.32, 3.23, 21.61], [-1.44, 9.17, 21.67], [-4.72, 2.91, 21.67], [-0.77, 6.4, 21.75], [1.79, 5.98, 21.75], [-7.97, 6.22, 21.75], [0.54, 5.31, 23.06], [-0.72, 7.82, 23.06], [-10.75, 7.73, 23.36], [-5.76, 3.24, 23.26], [-6.77, 5.47, 23.06], [-8.15, 7.62, 23.26], [-3.16, 3.28, 22.77], [-4.36, 5.44, 23.36], [-5.64, 7.64, 23.36], [-0.69, 3.24, 23.36], [-1.9, 5.55, 23.26], [-3.17, 7.71, 23.36], [1.86, 3.24, 23.36], [-3.51, 7.24, 12.71], [-0.77, 6.52, 12.81], [4.85, 2.64, 12.81], [-0.31, 3.98, 12.82], [2.44, 3.25, 12.73], [1.68, 5.93, 12.83], [0.96, 8.35, 12.82], [-5.21, 5.42, 12.87], [0.4, 1.61, 12.72], [4.16, 5.08, 12.86], [-2.05, 2.16, 12.85], [-2.76, 4.84, 12.82], [-1.28, 5.12, 13.82], [-4.43, 8.42, 13.75], [-5.7, 4.01, 13.86], [-8.86, 7.29, 13.83], [3.78, 3.65, 14.04], [0.62, 6.94, 14.06], [-0.65, 2.56, 14.05], [-3.81, 5.85, 14.05], [-0.39, 8.12, 15.04], [-3.06, 8.74, 15.0], [-2.28, 6.14, 15.03], [2.77, 4.83, 15.05], [0.1, 5.47, 15.04], [0.9, 2.85, 15.0], [-4.83, 7.04, 15.0], [-7.47, 7.65, 15.04], [-6.7, 5.03, 15.06], [-1.66, 3.74, 15.04], [-4.32, 4.38, 15.06], [-3.54, 1.74, 15.04], [-1.91, 7.67, 15.92], [1.25, 4.38, 15.92], [-6.32, 6.57, 15.92], [-3.17, 3.28, 15.92], [-1.27, 5.11, 16.39], [-4.43, 8.39, 16.35], [-5.7, 4.01, 16.4], [-8.85, 7.3, 16.39], [-2.78, 4.63, 17.25], [-0.11, 4.04, 17.24], [-0.92, 6.65, 17.26], [-5.94, 7.92, 17.23], [-3.27, 7.32, 17.22], [2.23, 3.37, 17.23], [1.64, 5.73, 17.26], [-4.53, 2.94, 17.25], [-5.35, 5.56, 17.25], [-1.51, 9.01, 17.24], [-7.69, 6.23, 17.26], [-2.19, 2.27, 17.24], [-0.63, 2.55, 18.12], [-3.8, 5.84, 18.12], [3.78, 3.64, 18.12], [0.63, 6.93, 18.14], [-1.9, 7.66, 18.59], [1.26, 4.37, 18.59], [-6.32, 6.57, 18.59], [-3.16, 3.28, 18.59], [0.23, 5.57, 19.49], [-2.4, 6.15, 19.45], [-1.61, 3.58, 19.46], [-2.95, 8.86, 19.43], [0.75, 2.87, 19.43], [-4.76, 6.87, 19.43], [-4.2, 4.48, 19.46], [-6.84, 5.08, 19.49], [2.82, 4.7, 19.45], [-7.38, 7.75, 19.45], [-3.68, 1.78, 19.46], [-0.35, 7.96, 19.49], [6.94, 3.29, 1.08], [-3.15, 3.27, 0.87], [-4.41, 5.44, 1.06], [0.64, 1.12, 1.06], [-0.64, 3.27, 1.07], [-1.88, 5.43, 1.07], [3.14, 1.06, 1.06], [1.95, 3.25, 1.06], [0.66, 5.45, 1.14], [-0.63, 7.64, 1.14], [4.45, 3.28, 1.06], [3.2, 5.48, 1.07], [1.91, 7.67, 1.14], [-0.61, 0.37, 3.16], [-1.88, 2.55, 3.12], [-3.14, 4.7, 3.1], [-4.41, 6.91, 3.12], [0.66, 2.55, 3.13], [-0.61, 4.72, 3.16], [-1.88, 6.9, 3.14], [3.2, 2.52, 3.12], [1.94, 4.71, 3.16], [0.66, 6.91, 3.18], [5.72, 2.53, 3.16], [4.47, 4.72, 3.11], [3.19, 6.9, 3.15], [-1.86, 3.99, 5.21], [-3.13, 6.15, 5.16], [1.94, 1.79, 5.18], [0.67, 3.99, 5.21], [-0.6, 6.18, 5.22], [4.48, 1.8, 5.2], [3.22, 3.97, 5.2], [1.95, 6.17, 5.22], [0.69, 8.37, 5.22], [5.75, 3.98, 5.21], [-4.38, 3.96, 5.19], [-5.64, 6.16, 5.19], [-0.59, 1.81, 5.21], [-0.57, 3.26, 7.3], [-1.86, 5.45, 7.29], [-3.08, 7.61, 7.19], [1.95, 3.25, 7.22], [0.65, 5.46, 7.26], [-0.56, 7.67, 7.27], [4.49, 3.24, 7.3], [3.21, 5.41, 7.28], [1.97, 7.61, 7.27], [-1.8, 1.06, 7.31], [-3.09, 3.21, 7.3], [-4.36, 5.39, 7.23], [0.7, 1.04, 7.24], [-0.64, 4.73, 9.36], [-1.76, 7.05, 9.29], [4.42, 4.72, 9.35], [1.82, 4.8, 9.3], [0.68, 6.95, 9.36], [5.82, 2.62, 9.4], [-5.61, 4.66, 9.38], [-6.77, 6.83, 9.33], [-1.77, 2.48, 9.37], [-3.03, 4.66, 9.35], [-4.23, 6.72, 9.24], [-2.72, 8.83, 11.41], [0.66, 3.16, 11.41], [0.34, 5.53, 11.41], [2.81, 4.86, 11.45], [2.03, 7.4, 11.43], [-0.5, 7.89, 11.42], [5.35, 4.14, 11.45], [-4.24, 4.38, 11.43], [-5.08, 6.83, 11.48], [-1.14, 1.14, 11.42], [-1.8, 3.76, 11.41], [-2.45, 6.21, 11.38], [2.03, 2.44, 9.75]], "top_of_the_easiest_route_A": [[-1.27, 5.08, 20.46], [-4.42, 8.39, 20.48], [-5.67, 4.02, 20.46], [-8.87, 7.31, 20.46], [-0.6, 2.54, 20.69], [-3.8, 5.86, 20.69], [3.78, 3.62, 20.69], [0.63, 6.93, 20.71], [-2.06, 2.12, 21.67], [-5.86, 8.05, 21.61], [-0.28, 4.02, 21.67], [-5.24, 5.41, 21.67], [-2.7, 4.81, 21.67], [-3.42, 7.31, 21.61], [2.32, 3.23, 21.61], [-1.44, 9.17, 21.67], [-4.72, 2.91, 21.67], [-0.77, 6.4, 21.75], [1.79, 5.98, 21.75], [-7.97, 6.22, 21.75], [0.54, 5.31, 23.06], [-0.72, 7.82, 23.06], [-10.75, 7.73, 23.36], [-5.76, 3.24, 23.26], [-6.77, 5.47, 23.06], [-8.15, 7.62, 23.26], [-3.16, 3.28, 22.77], [-4.36, 5.44, 23.36], [-5.64, 7.64, 23.36], [-0.69, 3.24, 23.36], [-1.9, 5.55, 23.26], [-3.17, 7.71, 23.36], [1.86, 3.24, 23.36], [-3.5, 7.25, 12.76], [-0.7, 6.54, 12.81], [4.89, 2.6, 12.87], [-0.28, 4.0, 12.78], [2.5, 3.27, 12.77], [1.71, 5.96, 12.83], [1.05, 8.39, 12.88], [-5.18, 5.44, 12.84], [0.47, 1.64, 12.78], [4.16, 5.09, 12.81], [-1.98, 2.19, 12.82], [-2.72, 4.87, 12.81], [-1.23, 5.13, 13.83], [-4.36, 8.44, 13.8], [-5.66, 4.02, 13.85], [-8.81, 7.36, 13.82], [3.85, 3.68, 14.04], [0.66, 6.97, 14.08], [-0.6, 2.59, 14.05], [-3.78, 5.87, 14.06], [-0.35, 8.15, 15.06], [-3.02, 8.78, 15.03], [-2.24, 6.16, 15.02], [2.81, 4.85, 15.05], [0.14, 5.49, 15.05], [0.94, 2.88, 15.01], [-4.79, 7.06, 15.03], [-7.44, 7.69, 15.05], [-6.66, 5.04, 15.07], [-1.62, 3.77, 15.04], [-4.28, 4.39, 15.05], [-3.49, 1.78, 15.04], [-1.87, 7.69, 15.93], [1.29, 4.4, 15.93], [-6.3, 6.59, 15.93], [-3.13, 3.31, 15.93], [-1.24, 5.13, 16.39], [-4.4, 8.41, 16.38], [-5.67, 4.03, 16.41], [-8.82, 7.31, 16.39], [-2.75, 4.65, 17.25], [-0.08, 4.06, 17.25], [-0.9, 6.66, 17.26], [-5.92, 7.94, 17.24], [-3.24, 7.33, 17.24], [2.26, 3.38, 17.24], [1.67, 5.74, 17.27], [-4.5, 2.96, 17.26], [-5.33, 5.57, 17.26], [-1.48, 9.03, 17.25], [-7.67, 6.24, 17.26], [-2.17, 2.29, 17.25], [-0.62, 2.56, 18.12], [-3.78, 5.85, 18.13], [3.8, 3.66, 18.13], [0.65, 6.94, 18.14], [-1.89, 7.67, 18.59], [1.28, 4.38, 18.6], [-6.31, 6.58, 18.6], [-3.15, 3.29, 18.59], [0.24, 5.57, 19.49], [-2.39, 6.16, 19.46], [-1.6, 3.59, 19.46], [-2.94, 8.86, 19.43], [0.76, 2.87, 19.43], [-4.75, 6.88, 19.43], [-4.19, 4.48, 19.46], [-6.83, 5.08, 19.49], [2.83, 4.7, 19.46], [-7.37, 7.76, 19.46], [-3.67, 1.79, 19.46], [-0.34, 7.96, 19.49], [6.88, 3.25, 1.06], [-3.21, 3.23, 0.86], [-4.47, 5.4, 1.05], [0.57, 1.08, 1.06], [-0.7, 3.24, 1.05], [-1.94, 5.39, 1.05], [3.08, 1.02, 1.04], [1.89, 3.21, 1.05], [0.6, 5.42, 1.14], [-0.69, 7.6, 1.14], [4.39, 3.25, 1.07], [3.14, 5.44, 1.08], [1.85, 7.63, 1.14], [-0.73, 0.3, 3.14], [-2.01, 2.48, 3.09], [-3.26, 4.62, 3.08], [-4.53, 6.83, 3.1], [0.54, 2.48, 3.11], [-0.74, 4.65, 3.14], [-2.0, 6.82, 3.13], [3.08, 2.44, 3.11], [1.82, 4.64, 3.15], [0.54, 6.84, 3.18], [5.6, 2.46, 3.15], [4.35, 4.64, 3.11], [3.07, 6.83, 3.15], [-2.05, 3.87, 5.17], [-3.31, 6.04, 5.15], [1.75, 1.7, 5.14], [0.48, 3.89, 5.19], [-0.77, 6.07, 5.21], [4.3, 1.68, 5.19], [3.03, 3.86, 5.2], [1.77, 6.05, 5.23], [0.53, 8.26, 5.22], [5.56, 3.87, 5.2], [-4.56, 3.84, 5.18], [-5.82, 6.06, 5.18], [-0.78, 1.71, 5.18], [-0.83, 3.12, 7.27], [-2.06, 5.28, 7.21], [-3.38, 7.5, 7.13], [1.67, 3.11, 7.22], [0.45, 5.31, 7.31], [-0.75, 7.51, 7.24], [4.24, 3.11, 7.27], [2.98, 5.26, 7.3], [1.75, 7.46, 7.3], [-2.06, 0.91, 7.28], [-3.34, 3.07, 7.26], [-4.6, 5.23, 7.2], [0.43, 0.91, 7.2], [0.35, 2.22, 9.31], [-0.8, 4.45, 9.39], [2.79, 2.42, 9.28], [1.62, 4.51, 9.36], [0.5, 6.74, 9.41], [5.47, 2.42, 9.32], [4.21, 4.51, 9.44], [-5.81, 4.46, 9.4], [-7.17, 6.64, 9.36], [-2.11, 2.3, 9.38], [-3.3, 4.42, 9.28], [-4.73, 6.64, 9.17], [-2.44, 9.41, 11.34], [1.06, 3.06, 11.41], [0.28, 5.41, 11.45], [2.75, 4.96, 11.45], [2.02, 7.45, 11.45], [-0.35, 8.16, 11.5], [-4.21, 4.36, 11.48], [-5.03, 6.92, 11.51], [-1.0, 1.28, 11.42], [-1.88, 3.61, 11.47], [-2.25, 6.39, 11.58], [-2.36, 6.82, 9.44]]}, "notes_on_the_results": {"doubts": ["For Cl in place of Cu, with one Cu vacancy, at the interface: in this narrow cell its displaced atoms can form a row that closes on its own image, which is no lone defect. Such forms were set aside, with the hops whose proposed paths pass them, though one such form lies 0.24 eV lower in r²SCAN, at the relaxations' settings. ", "For Cl in place of Cu, with one Cu vacancy, at the interface: the final single point at its highest point along [-101] is magnetic, which lowers it by 0.08 eV in r²SCAN, and it wasn't relaxed in that state.", "For Cl in place of Cu, with one Cu vacancy, at the interface: the final single point at its highest point along [1-21] is magnetic, which lowers it by 0.08 eV in r²SCAN, and it wasn't relaxed in that state.", "For Cl as an interstitial, or on a site beside an interstitial Cu atom, at the interface: in this narrow cell its displaced atoms can form a row that closes on its own image, which is no lone defect. Such forms were set aside, with the hops whose proposed paths pass them, though one such form lies 0.56 eV lower in r²SCAN, at the relaxations' settings. ", "For Cl as an interstitial, or on a site beside an interstitial Cu atom, at the interface: at its highest point in either direction the two sides have sheared by 0.4 Å, which one defect couldn't do to a wide interface, so that barrier may depend on the cell's width.", "For Cl as an interstitial, or on a site beside an interstitial Cu atom, at the interface: the host can rebuild around it into a structure that is 0.65 eV lower in r²SCAN, at the relaxations' settings. That was set aside, so its forms here are only metastable, and a route through rebuilt ones might have a lower top."]}, "run_times": ["search for forms and paths on the learned potential PET-MAD, 47 runs (107 to 183 atoms): 1 to 2,142 s each on 8 vCPUs (AMD EPYC, AMD EPYC 9755, Intel Xeon).", "search for forms and paths on the learned potential PET-MAD, 4 runs (181 to 183 atoms): 2,032 to 15,075 s each on 16 vCPUs (AMD EPYC 9755).", "force constants on the learned potential PET-MAD, from which DFT's optimiser starts, 40 runs (181 to 183 atoms): 60 to 511 s each on 8 vCPUs (AMD EPYC 9755).", "r²SCAN relaxations of forms, paths and saddles in the DFT code, 55 runs (181 to 183 atoms): 10 to 351 s each on one H100.", "r²SCAN single point, with a search for lower electronic states, in the DFT code, 19 runs (107 to 183 atoms): 37 to 242 s each on one H100.", "PBEsol stresses of the perfect crystal, for its lattice, in the DFT code (1 atoms): 4 s on 16 vCPUs (AMD EPYC).", "PBEsol single point, with a search for lower electronic states, in the DFT code, 8 runs (107 to 183 atoms): 23 to 87 s each on one H100.", "RPBE stresses of the perfect crystal, for its lattice, in the DFT code (1 atoms): 5 s on 16 vCPUs (AMD EPYC).", "RPBE single point, with a search for lower electronic states, in the DFT code, 8 runs (107 to 183 atoms): 24 to 144 s each on one H100.", "r²SCAN single point, with a search for lower electronic states, in the DFT code, in which at least one calculation stopped for want of memory (182 atoms): 1,941 s on 16 vCPUs (AMD EPYC).", "r²SCAN single point, with a search for lower electronic states, in the DFT code (182 atoms): 116 s on one H200.", "PBEsol single point, with a search for lower electronic states, in the DFT code, 3 runs (108 to 182 atoms): 281 to 1,057 s each on 16 vCPUs (AMD EPYC, AMD EPYC 9755).", "RPBE single point, with a search for lower electronic states, in the DFT code, 3 runs (108 to 182 atoms): 298 to 1,098 s each on 16 vCPUs (AMD EPYC).", "r²SCAN relaxations of forms, paths and saddles in the DFT code, 5 runs (107 to 108 atoms): 189 to 759 s each on 8 vCPUs (AMD EPYC 9755).", "r²SCAN single point, with a search for lower electronic states, in the DFT code (108 atoms): 441 s on 16 vCPUs (AMD EPYC)."]}